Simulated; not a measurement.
{"formula": "CuMgPt2O6", "space_group": "Cmmm", "property": "magnetic ground state among collinear orders", "method": {"name": "r²SCAN+U (U = 3 eV on Cu)", "program": "dft", "known_error": "It can choose the wrong order, or give one to a crystal that really has none, and on three antiferromagnets of divalent Cu in our tests, r²SCAN with a U made the strongest coupling 1.3 to 1.9 times the measured one. Its competing phases and elements may have used one too. Put on one zero, their energies agreed within 0.13 meV per atom in nine of ten, but about one magnetic run in fifty ended in another state."}, "notes": ["The moments are spins alone, and a site's is that within a sphere whose radius is about 0.4 of its atom's shortest bond.", "A label such as O2 counts that element's sites, in the structure's order.", "The values with spin–orbit coupling rest on a further run, with no atom moved and the spins started along c. All the others leave it out.", "In our tests on ten oxides and oxychlorides of divalent Cu, the gap in r²SCAN with a U missed measured ones by 0.4 eV on average, and was from 1.0 too narrow to 0.4 too wide.", "Where Cu is beyond divalent, the gap and the moments can be false: r²SCAN with a U gave both to LaCuO₃, whose films are paramagnetic metals (Wang et al., arXiv:2504.07369, 2025)."], "caution": "Some of these results are doubtful; see the notes after them.", "values": {"magnetic_order": "antiferromagnetic", "kind_of_order_is_decided_in_this_method": true, "net_moment_μB_per_formula_unit": 0.0, "site_moments_μB": {"Cu": [0.6, -0.6], "O2": [0.08, -0.08]}, "with_spin_orbit": {"sizes_of_spin_moments_μB": {"Cu": 0.6}}, "without_it_on_the_same_k_points": {"sizes_of_spin_moments_μB": {"Cu": 0.6}}, "list_of_orders": [{"order": "the ground state's order (spins opposed in all of the Cu–Cu pairs at 3.15 Å and all at 6.04 Å)", "energy_meV_per_magnetic_atom": -3.1}, {"order": "parallel spins", "energy_meV_per_magnetic_atom": 0}, {"order": "spins opposed in all of the Cu–Cu pairs at 3.15 Å and half at 6.04 Å", "energy_meV_per_magnetic_atom": 0.7}, {"order": "spins opposed in half of the Cu–Cu pairs at 3.15 Å and all at 6.04 Å", "energy_meV_per_magnetic_atom": 1.4}]}, "structure": {"cell": {"a": 6.982, "b": 9.864, "c": 3.149}, "sites": [["Cu", "2a", 0, 0, 0], ["Mg", "2b", 0.5, 0, 0], ["Pt", "4f", 0.25, 0.25, 0.5], ["O", "4j", 0, 0.3542, 0.5], ["O", "8p", 0.2042, 0.1271, 0]], "relaxed_in": "r²SCAN+U (U = 3 eV on Cu)", "starting_structure": "a guess, made by putting other elements into another crystal's structure, and relaxing or resizing it with learned potentials"}, "ground_state": {"method": "r²SCAN+U", "program": "dft", "energy_above_hull_meV_per_atom": 0}, "notes_on_the_results": {"notes": ["By their coarse meshes of k-points, the list's energies can be several meV off.", "Spins are opposed in all of the Cu–Cu pairs at 3.15 Å.", "This is the lowest state found from nine collinear starts. The list's distances and energies, per Cu, are from rougher runs with fewer k-points, on the structure relaxed from parallel spins. With the full k-points, and relaxed only where that promised a gain, this state lies 3.1 meV per Cu below parallel spins. Relaxing this order promised next to no gain, so its structure is the one to which the parallel start relaxed. The list leaves out further states, from +1.8 up.", "The electrons with a U may settle in several states, and this is the lowest that a search found in this cell."]}}